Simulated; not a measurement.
{"formula": "Ba8ZrTi7O24", "space_group": "I4mm", "property": "point defect", "of": {"defect": "Ti vacancy", "site": ["Ti", "4b", 0, 0.5, 0.381]}, "method": {"name": "r²SCAN supercell at one k-point, searched from several starting structures in PBEsol, corrected for its size, and set against HSE06's band edges", "program": "VASP 6.6.1, with our DFT code for the band edges and the permittivity, and pydefect 0.10.1 for the correction", "known_error": "This sort of defect wasn't checked systematically, but donors' levels deeper than 0.1 eV were 0.4 eV from measured ones on average, and anion vacancies' 0.6 eV; formation energies were 0.5 eV off for Schottky and Frenkel pairs, nearly all in halides, and a like calculation of neutral oxygen vacancies was 0.8 eV off."}, "notes": ["At a charge of −2 or above, the vacancy's holes can bond the anions around it in many ways. So further starting structures brought those anions together, or moved one towards the empty site. The most promising new structures, if any, were also relaxed in r²SCAN, and count where it finds them clearly lower. A still lower one isn't ruled out.", "But for a few atoms, the crystal's cell is nearly 8 copies of a smaller one. The smaller cell's bands and phonon branches are folded into this one's zone, so a gap may be direct, or a state or mode lie at Γ, only by that folding.", "Only the nearest neighbours are listed, so longer bonds may be left out. An element's sites are numbered in the order in which the structure lists them.", "The remaining notes are on the crystal's structure and ground state.", "The gap in r²SCAN is typically 20 to 30% too narrow, by our tests."], "caution": "Some of these results are doubtful; see the notes after them.", "structure": {"cell": {"a": 8.01, "c": 16.438}, "sites": [["Ba", "8c", 0.2455, 0.2455, 0], ["Ba", "8c", 0.2481, 0.2481, 0.2528], ["Zr", "2a", 0, 0, 0.6266], ["Ti", "2a", 0, 0, 0.1312], ["Ti", "2a", 0, 0, 0.3795], ["Ti", "2a", 0, 0, 0.8773], ["Ti", "4b", 0, 0.5, 0.1321], ["Ti", "4b", 0, 0.5, 0.381], ["O", "2a", 0, 0, 0.2433], ["O", "2a", 0, 0, 0.4918], ["O", "2a", 0, 0, 0.7503], ["O", "2a", 0, 0, 0.9914], ["O", "4b", 0, 0.5, 0.2431], ["O", "4b", 0, 0.5, 0.4911], ["O", "8d", 0.2487, 0, 0.1222], ["O", "8d", 0.2489, 0, 0.3712], ["O", "8d", 0.2512, 0, 0.8719], ["O", "8d", 0.2592, 0, 0.6199]], "relaxed_in": "r²SCAN", "starting_structure": "an ordered model of a disordered alloy, made by putting other elements into a structure from the Materials Project or the Crystallography Open Database and relaxing it with the learned potential PET-OMat"}, "values": {"stable_charges": null, "transition_levels": null, "formation_energy_with_fermi_level_at_valence_band_top_eV": null, "formation_energy_with_fermi_level_in_mid_gap_eV": null}, "ground_state": {"method": "r²SCAN", "program": "our DFT code", "energy_above_hull_meV_per_atom": 5, "magnetic_order": "none"}, "notes_on_the_results": {"notes": ["By its imaginary polar vibration the perfect crystal would distort at 0 K, and these numbers are for the undistorted form.", "Charges from +2 to −4 were calculated, in a supercell of 80 atoms whose images lie 10.0 Å apart. There, at one mean-value k-point, away from Γ, VASP relaxed 130 defect structures with PBEsol, and then, with r²SCAN, the best at each charge that the defect held. A relaxation stops, often at its first step in the second functional, once it is predicted to gain under 4 meV more in the first or 8 meV in the second, and that gain is counted. One that runs out of steps may have up to 50 meV left. The size correction (after Kumagai and Oba) uses a static permittivity taken as 26 to over 200 by axis. In our DFT code's perturbation theory with r²SCAN a polar vibration is imaginary, at 181i cm⁻¹, so the crystal has no static permittivity of its own, and that vibration is taken as real and very soft. Each of three sites of Ti had its own search through the charges. The numbers here are for the site Ti5, on which the defect costs least in PBEsol at a charge of −4. Of the five sites that Ti has, only three were calculated.", "In our DFT code's perturbation theory with r²SCAN a polar vibration at Γ is imaginary, at 181i cm⁻¹, so the crystal would distort, unless zero-point motion or heat holds it. The numbers below are for its undistorted form, and may include some of that distortion's gain. Any correction for the cell's size uses a stand-in for its permittivity. So they are printed only as calculated, and, whatever is said below, none counts as a value.", "The band edges are HSE06's, by our DFT code, 3.3 eV apart. Aligned by the mean electrostatic potential, HSE06's valence-band top lies 0.72 eV below r²SCAN's, and its conduction-band bottom 0.41 eV above r²SCAN's, whose gap is 2.22 eV with the supercell's settings. Unless it is said below, a deep level stays put while those edges move, so its depth changes by that edge's shift.", "The defect's levels aren't settled, since the perfect crystal itself gains by the distortion that the defect sets off.", "What follows is what came out all the same, and none of it is settled. Started from the distortion around one of the defect's states, the perfect supercell falls by 0.12 eV in PBEsol, and each state's energy may hold a gain of that kind. As the Fermi level rises through the gap, the defect's charge goes from +2 to +1, then −4. (+2/+1) lies 0.47 eV above the valence-band top and 2.88 eV below the conduction-band bottom. (+1/−4) lies 0.98 eV above the valence-band top and 2.37 eV below the conduction-band bottom. It takes more than one electron at once (negative U), and there the charge 0 lies 0.23 eV higher, −1 lies 0.26 eV higher, −2 lies 1.10 eV higher and −3 lies 0.46 eV higher with its hole self-trapped (and its self-interaction taken out).", "At a charge of −4, its 5 nearest O (at first 1.81 to 2.02 Å away) move by 0.2 to 0.4 Å outwards. At a charge of +1, with one unpaired electron and 88% of the atoms' spin on three O, one O atom nearby moves 1.6 Å, into the empty site, and then has 2 O at 1.36 Å. At a charge of +2, one O atom nearby moves 1.4 Å, and then has 2 O at 1.39 to 1.63 Å, while one other O atom moves 1.1 Å towards the site, and 4 atoms have between them formed 2 O–O bonds of 1.39 Å.", "Formation energy, not settled: 1.36 eV with the Fermi level in mid-gap (2.69 eV at the valence-band top and −5.33 eV at the conduction-band bottom), under the conditions of growth that favour the defect most, with a chemical potential, counted from the element at 0 K, of −8.88 eV for Ti, in equilibrium with O₂ gas at 1000 K and 1 bar, solid BaTiO₃ from the Materials Project and solid Ba₂TiO₄ from the Materials Project. Under the conditions that favour it least, it costs 8.61 eV more. Where the energy is below zero, the defect would form until it had moved the Fermi level. These energies put the crystal 5 meV per atom above its competing phases of other formulas, which is within the functional's error, so it is taken as level with them, which narrows the chemical potentials' range or fixes them.", "At a charge of +1 the defect can capture an electron from the conduction-band bottom, which frees 2.14 eV. Its luminescence isn't settled, since its levels aren't, so these numbers are only for information. The atoms then move, by 2.4 amu^½ Å in mass-weighted distance, and give 1.15 eV to phonons, so the emission peaks at 0.99 eV. Of that relaxation, 0.37 eV is the correction for the cell's size, mostly for the ions' polarisation beyond it. The motion and its forces are only those within the cell. By the forces that set off that motion, the phonons' mean energy is 91 meV, and so the Huang–Rhys factor is 13. That makes the band 0.76 eV wide at half its height in the cold, and 0.78 eV at 300 K. The two states' parabolas cross 0.21 eV up, which is the classical barrier to capture without light. Any error in HSE06's gap passes into these energies. This capture is at the level (+1/0), 1.20 eV above the valence-band top and 2.14 eV below the conduction-band bottom. That isn't among the levels above, since the state at a charge of 0 misses being stable by 0.23 eV where it comes nearest. In that state, one O atom nearby moves 1.6 Å, into the empty site, and then has 2 O at 1.48 Å.", "The levels on the other sites are only for information, and are from r²SCAN's energies, counted from HSE06's valence-band top. On Ti1 it costs 0.27 eV more in mid-gap, and has (+2/+1) at 0.59 eV; (+1/−4) at 1.02 eV, though that isn't settled. On Ti4 it costs 1.08 eV more in mid-gap, and has (+2/+1) at 0.82 eV; (+1/−4) at 1.03 eV, though that isn't settled. On Ti1 and Ti4 the levels aren't settled, since the perfect crystal itself gains by the distortion that the defect sets off. So a lower state on another site may have been missed."]}, "run_times": {"this_property": ["Our DFT code, r²SCAN single point (40 atoms, 16 k-points): 11 s on 4 vCPUs (AMD EPYC 9R45).", "Our DFT code, HSE06 single point with band energies (40 atoms, 16 k-points, bands at 2 k-points): 3.3 min on 16 vCPUs (Intel Xeon).", "Our DFT code, r²SCAN single point with band energies (40 atoms, 75 k-points, bands at 4 k-points): 15 s on 16 vCPUs (AMD EPYC).", "Our DFT code, r²SCAN DFPT Γ-point phonons, permittivity and Born charges with their ground state (40 atoms, 32 k-points, further k-points of its own for the field's response): 3.7 min on 16 vCPUs (AMD EPYC).", "pydefect, finite-size charge corrections, 126 runs: 2 to 22 s each on 4 vCPUs, summing to 8.8 min.", "Its runs, timed or not, include those on the perfect crystal, and any on an element, but not those behind its hull of competing phases."]}}